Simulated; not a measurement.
{"property": "how strain changes a hop's barrier", "host": "hcp Ru", "formula": "Ru", "defect": "Pt on a site of Ru paired with a vacancy of Ru", "symbol": "Pt_Ru–v_Ru", "method": "Plane-wave PAW DFT, in a supercell of 96 sites with 4×4×4 k-points, Methfessel–Paxton smearing of 0.2 eV and the defect's own symmetry, at 0 K and without vibrations, dispersion or spin–orbit coupling. The starts are the lowest form and the highest saddle of the lowest path for long-range travel that a search with elastic bands had found in r²SCAN, without strain and with an older build. That path keeps the vacancy within 3.8 Å of the guest. PBEsol relaxed the atoms to 0.005 eV/Å without strain, and to 0.01 at each strain of the series. The saddle, to twice those forces, came from a minimum-mode search on 2×2×2 k-points that tested its curvature and order once but not its ends, and was mostly followed by relaxations across that mode and our own Newton steps along it. r²SCAN and RPBE each moved the atoms again, without strain. Each method has its own lattice and elastic constants, and its cutoff's middle is 390 eV in PBEsol, 570 eV in r²SCAN and 390 eV in RPBE. Each relaxed cell was searched for lower electronic states of that symmetry. A strained one starts from the unstrained structure and magnetic order, so another form may come lower under strain. Dipoles come from the stress less the perfect supercell's, averaged over the defect's own symmetry.", "known_error": "This kind missed its check against measurements. The main methods missed five measured migration volumes, all small and four of them in metals, by 93% of their mean size on average, and one in its sign. PBEsol came within 15% on average of ten activation volumes of diffusion in Cu, Ag, Au and Al, but those are mostly the vacancy's formation. Five interstitials' anisotropies at rest in bcc metals came within 4% on average, though four were measured only as one range. No compound or saddle's anisotropy was checked. The k-mesh suits the barrier and the migration volume, in which its error mostly cancels, but is coarse for each state's own relaxation volume and dipole. ", "definitions": "Strain and stress are positive in tension. The conventional cell's a lies along x and its b in the plane of x and y, and tensors are listed as xx, yy, zz, yz, xz and xy. The elastic dipole is minus the formation energy's slope in the strain, with the atoms' chemical potentials fixed. The relaxation volume is that energy's slope in the pressure, where 1 Å³ is 6.24 meV/GPa. It's the crystal's change of volume at a fixed number of sites. An atom's listed neighbours are only its nearest, and may leave out bonds that are over about a tenth longer. So these volumes and the series leave out the new site that a vacancy's atom may take elsewhere, which its formation volume and enthalpy would include. The barrier is the saddle's energy over the lowest form's, which needn't lie beside it, and leaves out the defect's formation. The migration dipole is the saddle's less the mean over the lowest form's orientations, and a positive migration volume means that pressure raises the barrier. Under biaxial strain the crystal is a film on the named plane with a free face, and under uniaxial stress a bar along the named direction with free sides, both by linear elasticity. Slopes are for the printed orientation under each equivalent plane or direction. The series takes at each sign the one that lowers the energy most, as if the defect could turn, and does so for the form and the saddle separately, so it gives the easiest copy of this hop, which needn't be enough for long-range travel. The barrier's slopes hold only while a strain splits the lowest form's orientations by less than kT.", "notes": ["In this host the slopes under biaxial strain or uniaxial stress may depend on the k-mesh. In three of eight repeats on a finer k-mesh in non-cubic metals, a single defect's slope under biaxial strain or uniaxial stress moved by 12 to 17%, while its volume held.", "Another saddle on the path lay within 0.15 eV of this one, and could become the highest under strain.", "Another path's top lay within 0.15 eV of this saddle, and could come lower under strain.", "Without strain, one such path runs only within one plane, or any equivalent one, and the search found none as low that spreads further."], "host_crystal": {"space_group": "P6_3/mmc", "a_b_c_Å": {"PBEsol": [2.691, 2.691, 4.247], "r²SCAN": [2.704, 2.704, 4.262], "RPBE": [2.734, 2.734, 4.312]}, "volume_per_atom_Å3": {"PBEsol": 13.32, "r²SCAN": 13.49, "RPBE": 13.96}, "bulk_modulus_GPa": {"PBEsol": 347, "r²SCAN": 338, "RPBE": 296}, "elastic_constants_in_PBEsol_GPa": {"C11": 630, "C12": 203, "C13": 189, "C33": 711, "C44": 209, "C66": 214}}, "lowest_form": {"structure_in_PBEsol": {"point_group_within_0.04_Å": "m", "in_words": "One Pt has 11 Ru at 2.65 to 2.76 Å, and lies on a site of Ru, which in the perfect crystal has 12 neighbours at a mean 2.66 Å. A site of Ru, which in the perfect crystal has 12 neighbours at a mean 2.66 Å, is empty, with 11 Ru at 2.60 to 2.69 Å and 1 Pt at 2.66 Å from its middle.", "nearest_atoms_Å": ["Pt 0.67 -1.15 0.00", "Ru -0.67 2.67 2.11", "Ru -0.67 2.67 -2.11", "Ru -1.98 0.39 2.11", "Ru -1.98 0.39 -2.11", "Ru 0.66 0.40 2.14", "Ru 0.66 0.40 -2.14", "Ru -0.68 -1.95 2.14", "Ru -0.68 -1.95 -2.14", "Ru 2.04 -1.97 2.14", "Ru 2.04 -1.97 -2.14", "Ru 0.68 3.47 0.00", "Ru -3.35 1.15 0.00", "Ru 2.02 1.17 0.00", "Ru -2.02 -1.18 0.00", "Ru -2.01 3.48 0.00", "Ru -0.67 -3.52 0.00", "Ru 3.39 -1.19 0.00", "Ru 2.04 -3.54 0.00"]}, "Bader_charges_and_volumes_in_PBEsol": "Pt -0.51 e and 16.5 Å³", "elastic_dipole_eV": {"PBEsol": [-6.0, -6.0, -4.9, 0.0, 0.0, -0.2], "r²SCAN": [-5.6, -5.6, -4.8, 0.0, 0.0, -0.2], "RPBE": [-4.7, -4.8, -3.6, 0.0, 0.0, -0.1]}, "relaxation_volume_Å3": {"PBEsol": -2.6, "r²SCAN": -2.5, "RPBE": -2.4}}, "saddle": {"structure_in_PBEsol": {"point_group_within_0.04_Å": "1", "in_words": "One Pt has 12 Ru at 2.63 to 2.80 Å, and lies on a site of Ru, which in the perfect crystal has 12 neighbours at a mean 2.66 Å. One Ru lies between the sites, with 4 Ru at 2.39 to 2.53 Å. A site of Ru, which in the perfect crystal has 12 neighbours at a mean 2.66 Å, is empty, with 1 Pt at 2.56 Å, 9 Ru at 2.58 to 2.73 Å and 1 Ru at 2.89 Å from its middle. A site of Ru, which in the perfect crystal has 12 neighbours at a mean 2.66 Å, is empty, with 10 Ru at 2.56 to 2.73 Å and 1 Ru at 2.88 Å from its middle.", "nearest_atoms_Å": ["Pt -1.45 -0.31 -1.54", "Ru 0.39 0.16 0.52", "Ru -1.67 1.36 0.53", "Ru 1.23 -0.33 2.74", "Ru 1.25 -0.33 -1.71", "Ru 2.58 -1.11 0.52", "Ru -0.11 2.00 -1.55", "Ru -0.12 1.99 2.58", "Ru -1.45 -0.30 2.59", "Ru -0.16 -2.60 2.62", "Ru 2.51 2.01 -1.60", "Ru 2.50 2.02 2.62", "Ru -0.14 -2.63 -1.61", "Ru -2.86 -1.10 0.54", "Ru 1.18 -3.40 0.52", "Ru 3.86 1.26 0.51", "Ru -0.14 -1.09 -3.76", "Ru -1.49 1.25 -3.74", "Ru -0.14 3.59 0.52", "Ru 2.55 3.60 0.51"]}, "Bader_charges_and_volumes_in_PBEsol": "Pt -0.52 e and 16.0 Å³; Ru +0.12 e and 15.6 Å³", "elastic_dipole_eV": {"PBEsol": [2.1, -2.8, 1.5, 0.2, 0.2, -4.2], "r²SCAN": [2.6, -1.8, 1.5, 0.2, 0.2, -3.7], "RPBE": [2.7, -1.6, 2.2, 0.2, 0.1, -3.7]}, "relaxation_volume_Å3": {"PBEsol": 0.1, "r²SCAN": 0.4, "RPBE": 0.6}}, "hop": {"largest_moves_between_its_ends": "Ru by (-1.3, -2.3, 0.0) Å", "barrier_eV": {"PBEsol": 2.55, "r²SCAN": 2.48, "RPBE": 2.29}, "migration_dipole_eV": {"PBEsol": [8.1, 3.2, 6.4, 0.2, 0.2, -4.2], "r²SCAN": [8.2, 3.8, 6.3, 0.2, 0.2, -3.7], "RPBE": [7.5, 3.2, 5.8, 0.2, 0.1, -3.7]}, "migration_volume_Å3": {"PBEsol": 2.7, "r²SCAN": 2.9, "RPBE": 3.0}, "slopes_of_the_barrier": {"meV_per_%_of_biaxial_strain": {"(0 0 1)": {"PBEsol": -79, "r²SCAN": -87, "RPBE": -77}}, "meV_per_%_of_strain_under_uniaxial_stress": {"[1 0 0], [0 1 0]": {"PBEsol": -60, "r²SCAN": -59, "RPBE": -55}, "[1 1 0]": {"PBEsol": 32, "r²SCAN": 23, "RPBE": 24}}}, "classical_rates_with_an_assumed_prefactor_of_1e13_per_s": {"at_400_°C": {"log10_of_hops_per_s": {"PBEsol": -6.1, "r²SCAN": -5.6, "RPBE": -4.1}, "factor_at_1_GPa_of_pressure": {"PBEsol": 0.75, "r²SCAN": 0.73, "RPBE": 0.73}, "range_of_the_methods_in_decades": 2.0}}}, "agreement_of_the_methods": "Each of the defect's volumes and slopes has 3 methods. Of the 5 that aren't close to zero, they agree on every sign, and their range is a median 9% of the largest size.", "series_in_PBEsol": {"hydrostatic_pressure": {"volume_change_%": [-1.5, 0.0, 1.5], "pressure_GPa": [5.41, 0.0, -5.01], "lowest_form": {"mean_distance_from_Pt_to_its_11_nearest_Ru_Å": [2.667, 2.682, 2.696], "mean_distance_from_an_empty_site_of_Ru_to_its_neighbours_Å": [2.628, 2.646, 2.664]}, "saddle": {"mean_distance_from_Pt_to_its_12_nearest_Ru_Å": [2.693, 2.707, 2.721], "mean_distance_from_an_empty_site_of_Ru_to_its_neighbours_less_any_that_has_left_its_site_Å": [2.664, 2.68, 2.696]}, "barrier_eV": [2.639, 2.55, 2.463]}, "biaxial_strain_on_(0 0 1)": {"strain_%": [-2.0, -1.0, 0.0, 1.0, 2.0], "stress_GPa": [-16.55, -7.79, 0.0, 6.87, 12.88], "volume_change_per_unit_strain": 1.47, "lowest_form": {"mean_distance_from_Pt_to_its_11_nearest_Ru_Å": [2.657, 2.669, 2.682, 2.694, 2.707], "mean_distance_from_an_empty_site_of_Ru_to_its_neighbours_Å": [2.617, 2.631, 2.646, 2.661, 2.676]}, "saddle": {"mean_distance_from_Pt_to_its_12_nearest_Ru_Å": [2.679, 2.693, 2.707, 2.722, 2.737], "mean_distance_from_an_empty_site_of_Ru_to_its_neighbours_less_any_that_has_left_its_site_Å": [2.655, 2.667, 2.68, 2.694, 2.708]}, "barrier_eV": [2.672, 2.62, 2.55, 2.463, 2.363]}, "uniaxial_stress_along_[1 0 0]_unless_another_is_named": {"strain_%": [-1.0, 0.0, 1.0], "stress_GPa": [-5.65, 0.0, 5.15], "volume_change_per_unit_strain": 0.54, "lowest_form": {"direction": ["[1 1 0]", null, "[0 1 0]"], "mean_distance_from_Pt_to_its_11_nearest_Ru_Å": [2.676, 2.682, 2.684], "mean_distance_from_an_empty_site_of_Ru_to_its_neighbours_Å": [2.64, 2.646, 2.651]}, "saddle": {"direction": ["[1 1 0]", null, "[1 0 0]"], "mean_distance_from_Pt_to_its_12_nearest_Ru_Å": [2.702, 2.707, 2.714], "mean_distance_from_an_empty_site_of_Ru_to_its_neighbours_less_any_that_has_left_its_site_Å": [2.677, 2.68, 2.686]}, "barrier_eV": [2.517, 2.55, 2.489]}}, "run_times": ["PBEsol relaxation and search for lower states of the perfect supercell, in the DFT code (96 atoms): 56 s on 32 vCPUs (AMD EPYC).", "PBEsol relaxation and search for lower states, in the DFT code (95 atoms): 427 s on 32 vCPUs (Intel Xeon).", "PBEsol relaxations and searches for lower states under strain of the perfect supercell, in the DFT code, 5 runs (96 atoms): 111 to 219 s each on 32 vCPUs (AMD EPYC).", "PBEsol relaxations and searches for lower states under strain, in the DFT code, 3 runs (95 atoms): 979 to 1,983 s each on 32 vCPUs (AMD EPYC, Intel Xeon).", "PBEsol saddle search, in the DFT code (95 atoms): 216 s on 32 vCPUs (AMD EPYC).", "PBEsol saddle search and search for lower states, in the DFT code (95 atoms): 341 s on 32 vCPUs (AMD EPYC).", "PBEsol saddle searches and searches for lower states under strain, in the DFT code, 3 runs (95 atoms): 707 to 1,912 s each on 32 vCPUs (AMD EPYC).", "r²SCAN relaxation and search for lower states of the perfect supercell, in the DFT code (96 atoms): 124 s on 32 vCPUs (AMD EPYC).", "r²SCAN relaxation and search for lower states, in the DFT code (95 atoms): 760 s on 32 vCPUs (AMD EPYC).", "r²SCAN saddle search and search for lower states, in the DFT code (95 atoms): 1,418 s on 32 vCPUs (Intel Xeon).", "RPBE relaxation and search for lower states of the perfect supercell, in the DFT code (96 atoms): 60 s on 32 vCPUs (AMD EPYC).", "RPBE relaxation and search for lower states, in the DFT code (95 atoms): 310 s on 32 vCPUs (AMD EPYC).", "RPBE saddle search and search for lower states, in the DFT code (95 atoms): 455 s on 32 vCPUs (Intel Xeon)."]}